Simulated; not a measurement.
{"formula": "CsNaAg2Se2", "space_group": "P-3m1", "property": "refractive index and optical absorption", "method": {"name": "r²SCAN+rVV10 by independent particles, moved to HSE06's gap, without excitons, local fields, phonons or spin–orbit coupling", "program": "dft", "known_error": "In our tests on 54 crystals with direct gaps over 1.2 eV, it missed the refractive index measured below the gap by 3% on average, while Abbe numbers were about a quarter too high, and absorption near the edge was often only half the measured."}, "notes": ["The onsets share the error of HSE06's gap. In our tests on 80 compounds of Cu or Ag, HSE06 missed the measured gap by 0.35 eV on average, and was usually too narrow.", "The remaining notes are on the crystal's structure and ground state.", "r²SCAN+rVV10 puts Cu's and Ag's filled d levels too high, so such a compound's gap is typically 0.6 to 1.1 eV too narrow, and can close."], "values": {"refractive_index_at_long_wavelengths": 2.52, "electronic_permittivity": 6.36, "refractive_index_at_589_nm": 2.73, "refractive_index_at_589_nm_by_polarisation": {"across c": 2.86, "along c": 2.47}, "birefringence_at_long_wavelengths": 0.383, "birefringence_at_589_nm": 0.397, "abbe_number": null, "onset_of_direct_absorption_at_1_per_μm_eV": 1.17, "onset_above_band_gap_eV": 0.02, "onset_of_direct_absorption_at_10_per_μm_eV": 2.38, "direct_absorption_at_589_nm_per_μm": 6.2, "efficiency_of_an_ideal_solar_cell_0.5_μm_thick_by_direct_absorption_percent": 32.2}, "structure": {"cell": {"a": 4.563, "c": 8.678}, "sites": [["Cs", "1a", 0, 0, 0], ["Na", "1b", 0, 0, 0.5], ["Ag", "2d", "1/3", "2/3", 0.3252], ["Se", "2d", "1/3", "2/3", 0.7038]], "relaxed_in": "r²SCAN+rVV10", "starting_structure": "a calculated one from the Alexandria database"}, "ground_state": {"method": "r²SCAN+rVV10", "program": "dft", "energy_above_hull_meV_per_atom": 22, "magnetic_order": "none"}, "notes_on_the_results": {"notes": ["Every transition is moved up by 0.50 eV, which makes the least direct gap 1.15 eV, as in HSE06. That is also its band gap.", "The transition across r²SCAN+rVV10's least direct gap, at Γ, is allowed: its Kane energy 2|p|²/m is 4.73 eV, as a mean over polarisations (7.1 across c and 0.00 along c). That is summed over the 2 transitions within about 0.03 eV of the lowest.", "Some polarisation reaches 1 per μm at 1.16 eV, and at 2.10 eV all of them do, a spread of 0.94 eV. By axis, it is first reached at 1.16 eV across c and 2.10 eV along c.", "Up to 8 eV, the mean ε₂, smoothed by 0.1 eV, has peaks of 2.8 at 2.6 eV, 6.3 at 4.5 eV and 7.0 at 6.2 eV.", "Light of 589 nm lies above the direct gap, so the index there is the real part of a complex one, which we haven't tested and which can change fast with the wavelength. The mean index doesn't rise from 656 nm to 486, where it is 2.64 and 2.62, so it has no Abbe number.", "Sunlight (AM1.5G) offers 42.6 mA/cm² above the band gap of 1.15 eV, of which a film 500 nm thick on a mirror, with no reflection at its front, absorbs 41.0. With only the radiative loss of a perfect absorber with that gap, a film's efficiency would be 32.2%."]}, "run_times": {"this_property": ["HSE06 single point with band energies (6 atoms, 108 k-points, bands at 1 k-point): 22 s on 16 vCPUs (Intel Xeon).", "HSE06 single point (6 atoms, 108 k-points): 14 s on 16 vCPUs (Intel Xeon).", "r²SCAN+rVV10 single point with independent-particle optics (6 atoms, 243 k-points, 73 bands, k·p interpolation between the k-points): 40 s on 4 vCPUs (Intel Xeon).", "r²SCAN+rVV10 single point with independent-particle optics (6 atoms, 243 k-points, 1 k-point for the optics, 10 empty bands): 28 s on 4 vCPUs (Intel Xeon).", "Together these used 14 vCPU-minutes."]}}